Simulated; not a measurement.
{"formula": "Mg4GaAl", "space_group": "Amm2", "property": "plasma frequency and Fermi velocity", "method": {"name": "r²SCAN", "program": "The DFT code and BoltzTraP2 26.3.1", "known_error": "In our tests on 28 metals, its plasma frequencies missed the measured ones by 13% in the median and were mostly too high, most of all in the magnets Fe and FeSn, at 1.7 and 2.6 times the measured."}, "notes": ["BoltzTraP2 interpolated the bands from 1881 irreducible k-points. The sums over the Fermi surface are at 300 K, without spin–orbit coupling. The plasma frequency is Drude's, unscreened. All electrons are taken to have one mean free path λ, which isn't calculated. Correlations that make electrons heavier are left out."], "structure": {"cell": {"a": 4.313, "b": 4.286, "c": 12.899}, "sites": [["Mg", "2a", 0, 0, 0], ["Mg", "2a", 0, 0, 0.3255], ["Mg", "2b", 0.5, 0, 0.1572], ["Mg", "2b", 0.5, 0, 0.83], ["Ga", "2a", 0, 0, 0.659], ["Al", "2b", 0.5, 0, 0.4966]], "relaxed_in": "r²SCAN", "starting_structure": "a calculated one from the Alexandria database"}, "values": {"plasma_frequency_eV": 7.61, "rms_fermi_velocity_1e5_m_per_s": 11.0, "resistivity_times_mean_free_path_1e-16_ohm_m2": 9.78, "lowest_plasma_frequency_eV": 7.38, "highest_plasma_frequency_eV": 7.73, "resistivity_times_mean_free_path_along_best_axis_1e-16_ohm_m2": 9.48, "resistivity_times_mean_free_path_along_worst_axis_1e-16_ohm_m2": 10.2}, "ground_state": {"method": "r²SCAN", "program": "dft", "energy_above_hull_meV_per_atom": 64, "magnetic_order": "none"}, "notes_on_the_results": {"notes": ["The plasma frequency is 7.73 eV along a, 7.71 along c and 7.38 along b, with a root mean square of 7.61. On their own k-mesh, these sums have 0.36 states per eV and atom at the Fermi level.", "The resistivity times λ is 9.48 × 10⁻¹⁶ Ω m² along a, 9.66 along c and 10.2 along b, with a harmonic mean of 9.78.", "The remaining notes are on the crystal's structure and ground state.", "The crystal's relaxation began in space group Pm with 6 atoms in the primitive cell, and ended within 0.03 Å of the higher symmetry of space group Amm2."]}, "run_times": {"this_property": ["r²SCAN single point with band energies (6 atoms, 378 k-points, bands at 122 k-points): 16 s on 4 vCPUs (AMD EPYC).", "r²SCAN single point with band energies, 6 runs (6 atoms, 378 k-points): from 8 s (bands at 320 k-points) to 22 s (bands at 1,881 k-points) on 16 vCPUs (AMD EPYC), summing to 71 s.", "BoltzTraP2, band interpolation and Boltzmann transport, 4 runs (6 atoms, 6 bands): from 10 s (285 irreducible k-points) to 24 s (1,881 irreducible k-points) on 4 vCPUs (AMD EPYC), summing to 55 s.", "Together these used 24 vCPU-minutes."]}}